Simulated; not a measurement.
{"material": "amorphous Ta₇₉La₁₄Al₇ oxide", "nominal_atomic_percent": {"Al": 2.13, "La": 4.26, "O": 69.6, "Ta": 24.01}, "how_its_cells_were_made": "The learned potential PET-MAD-S 1.6 cooled 6 melts of about 99 atoms (starting temperature 4000 to 4500 K) at 88 to 99 K/ps, with its pressure corrected to DFT's, to 45% of their starting temperature, and then to 300 K in a few ps. VASP, in r²SCAN+rVV10 without spin, then relaxed each glass's atoms and volume at 0 K. Springs kept the hot anions from pairing. So fast a quench leaves more disorder than a real glass has, and the composition may really crystallise or unmix.", "cell": "Number 2 of 6. One cell's values scatter about the glass's.", "atoms_in_the_cell": {"Al": 2, "La": 4, "O": 69, "Ta": 24}, "structure": {"method": "A learned potential's quench, last relaxed in r²SCAN+rVV10 by our DFT code.", "cubic_cell_side_angstrom": 11.251, "positions_angstrom": {"Al": [[3.7, 10.08, 9.84], [11.12, 2.49, 4.41]], "La": [[1.44, 10.64, 7.26], [6.36, 10.11, 0.72], [4.24, 7.73, 3.74], [0.64, 4.18, 7.42]], "O": [[1.95, 10.55, 9.74], [4.75, 6.93, 6.06], [5.48, 3.47, 0.03], [0.31, 6.21, 1.82], [3.59, 9.92, 7.98], [1.62, 9.98, 2.43], [0.04, 0.98, 3.54], [2.47, 8.2, 6.4], [5.98, 5.63, 9.4], [5.01, 1.69, 4.69], [5.41, 10.75, 9.73], [9.87, 3.4, 8.22], [6.94, 3.5, 2.34], [5.81, 8.44, 7.61], [9.86, 3.2, 3.43], [6.84, 7.53, 4.53], [0.43, 2.78, 10.56], [5.73, 8.18, 2.0], [7.98, 1.25, 7.25], [10.15, 10.82, 7.26], [0.34, 8.11, 0.22], [2.7, 7.73, 1.46], [10.68, 2.28, 6.09], [5.64, 5.75, 3.04], [9.28, 7.05, 10.84], [4.1, 4.24, 5.42], [3.79, 10.05, 0.43], [8.86, 2.6, 0.6], [0.97, 9.98, 5.09], [11.16, 0.11, 11.16], [10.98, 8.37, 6.89], [2.79, 1.57, 6.23], [10.89, 5.12, 9.58], [5.38, 3.47, 8.0], [8.25, 8.43, 2.64], [1.74, 6.05, 10.67], [9.42, 10.39, 4.44], [6.64, 8.2, 10.49], [7.83, 10.11, 8.37], [6.59, 5.45, 6.75], [10.57, 9.46, 1.96], [2.37, 1.13, 0.64], [10.03, 4.66, 0.66], [8.14, 7.29, 8.19], [5.25, 0.84, 7.33], [4.98, 0.53, 2.04], [8.58, 10.16, 0.14], [7.04, 5.96, 0.71], [6.22, 10.06, 5.18], [8.59, 5.63, 2.82], [0.58, 5.94, 5.94], [10.28, 9.1, 9.41], [4.3, 5.62, 0.68], [10.94, 8.12, 3.92], [1.44, 3.3, 4.58], [1.98, 7.39, 3.82], [6.8, 1.85, 9.58], [3.56, 6.22, 8.14], [3.73, 8.2, 9.74], [0.6, 1.28, 8.39], [8.13, 4.42, 9.94], [8.37, 8.58, 6.06], [9.46, 1.48, 9.58], [3.12, 1.54, 9.27], [3.0, 3.86, 7.67], [4.0, 10.11, 3.62], [3.93, 3.52, 2.76], [2.71, 1.19, 3.34], [7.13, 10.84, 3.05]], "Ta": [[0.81, 7.93, 2.25], [3.19, 2.62, 4.38], [8.83, 3.85, 2.07], [6.86, 7.29, 6.52], [1.32, 1.07, 10.27], [9.38, 9.13, 7.76], [5.29, 4.3, 1.8], [5.43, 0.06, 3.91], [7.5, 6.71, 10.06], [0.81, 7.67, 5.46], [9.78, 1.5, 7.67], [3.83, 2.12, 7.7], [6.4, 3.73, 9.71], [11.15, 10.43, 3.64], [4.61, 5.06, 6.98], [7.84, 9.4, 4.23], [3.25, 6.91, 11.15], [10.31, 9.72, 11.25], [3.1, 11.12, 1.85], [10.96, 6.18, 11.13], [7.16, 6.84, 2.4], [6.63, 0.34, 8.47], [9.86, 3.27, 10.27], [3.93, 8.06, 7.65]]}}, "density": {"method": "The volume that VASP's r²SCAN+rVV10 gave after the learned potential's quench.", "known_error": "It was 4% from the measured density (root mean square) in 45 oxide glasses and dense films.", "g_per_cm3": 7.06}, "thermal_conductivity": {"method": "Calculated by the harmonic theory of Allen and Feldman, in r²SCAN+rVV10 without spin, by our plane-wave PAW DFT code. That relaxed the cell's atoms again at its volume, to 0.003 eV/Å, and found its force constants by perturbation theory, at 500 eV and Γ. They were interpolated to 4×4×4 wavevectors, with the long-ranged forces of the Born charges. A mode's diffusivity sums its couplings to the others by the heat flux, and we gave that sum's delta function a Gaussian's standard deviation of 1.1 meV, which is four spacings of the lower half of the modes. The modes have Bose–Einstein statistics, and the structure is frozen at every temperature. Anharmonicity, the long free paths of sound waves, any electrons' heat and a film's interfaces are left out.", "known_error": "It usually reads low, and it failed its check on films. For about 55 bulk oxide glasses at room temperature, it gave a median 0.8 of the measured value, and 0.65 to 1.1 for eight in ten. About a quarter of those were measured as diffusivities, which we multiplied by our own heat capacities. For 19 oxide and nitride films the median was 0.8 too, but that range was 0.5 to 1.6, and it predicted the changes between one laboratory's films no better than assuming none. In–Zn and In–Ga–Zn oxides read 0.45 to 0.75, and no oxide of Hf or Zr could be checked. Other temperatures are nearly unchecked, and the cold values can be much lower still, as Si₃N₄'s was at 100 K.", "at_300_k_w_per_m_k": 0.622, "along_x_y_and_z_at_300_k_w_per_m_k": [0.663, 0.583, 0.619], "by_temperature_w_per_m_k": {"100 K": 0.328, "150 K": 0.436, "200 K": 0.517, "250 K": 0.577, "300 K": 0.622, "400 K": 0.681, "500 K": 0.715, "600 K": 0.736}}, "dielectric_response": {"method": "Perturbation theory in r²SCAN+rVV10 by our DFT code, on a shifted 2×2×2 mesh, with the ions' part from the harmonic modes at Γ. One soft mode can dominate that part in a cell.", "known_error": "These weren't themselves checked against measurements. In 356 oxide cells both constants were a median 2% above those of a method in VASP, whose static constant erred by about 25% against measured oxides. That one was 1.6 to 1.8 times too high for five of nine films with much La or Zr, and only 0.4 to 0.6 of the four highest measured constants, those of Nb₂O₅, SrTa₂O₆, LaLuO₃ and a bismuth borate.", "electronic_dielectric_constant": 4.0, "static_dielectric_constant": 17.2, "mean_born_charges_e": {"Al": 3.56, "La": 4.37, "O": -2.38, "Ta": 5.81}}, "run_times": ["r²SCAN+rVV10 relaxation, perturbation theory with a field and Allen–Feldman sums in our DFT code (99 atoms): 668 s on 16 vCPUs (AMD EPYC)."]}